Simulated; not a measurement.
{"formula": "SrCa2SnS4", "space_group": "P2/m", "property": "electric field gradients and quadrupole couplings", "method": {"name": "r²SCAN+rVV10", "program": "dft", "known_error": "In our tests on 74 crystals, 83 quadrupole couplings of various elements lay typically 10% from the measured ones, and within 25% four times in five, though small ones can be far off."}, "notes": ["The gradients are for atoms at rest. Vzz is the tensor's principal value of largest size. A coupling is the size of eQVzz/h, for the isotope's tabulated quadrupole moment Q (Stone, IAEA, INDC(NDS)-0833, 2021). A site's number counts its element's sites in the structure's order.", "Spin–orbit coupling is left out, which can move the gradients at and beside Sn. In our tests it moved some heavy elements' by next to nothing, and Bi's in Bi₂Se₃ by over half.", "The remaining notes are on the crystal's structure and ground state.", "The gap in r²SCAN+rVV10 is typically 20 to 30% too narrow, by our tests."], "caution": "Some of these results are doubtful; see the notes after them.", "structure": {"cell": {"a": 7.083, "b": 4.096, "c": 7.151, "beta": 109.34}, "sites": [["Sr", "1a", 0, 0, 0], ["Ca", "1f", 0, 0.5, 0.5], ["Ca", "1g", 0.5, 0, 0.5], ["Sn", "1e", 0.5, 0.5, 0], ["S", "2m", 0.2481, 0, 0.7381], ["S", "2n", 0.2561, 0.5, 0.2628]], "relaxed_in": "r²SCAN+rVV10", "starting_structure": "a calculated one from the Alexandria database"}, "values": {"sites": {"Sr": {"Vzz_1e21_V_per_m2": -1.26, "asymmetry": 0.17, "isotope": "87Sr", "quadrupole_coupling_size_MHz": 9.27, "highest_NQR_line_MHz": 1.54}, "Ca1": {"Vzz_1e21_V_per_m2": 0.28, "asymmetry": 0.42, "isotope": "43Ca", "quadrupole_coupling_size_MHz": 0.278, "highest_NQR_line_MHz": 0.058}, "Ca2": {"Vzz_1e21_V_per_m2": 0.27, "asymmetry": 0.4, "isotope": "43Ca", "quadrupole_coupling_size_MHz": 0.269, "highest_NQR_line_MHz": 0.057}, "Sn": {"Vzz_1e21_V_per_m2": -0.31, "asymmetry": 0.89}, "S1": {"Vzz_1e21_V_per_m2": -3.79, "asymmetry": 0.22, "Vzz_axis": "along its bonds to Ca and Sr", "isotope": "33S", "quadrupole_coupling_size_MHz": 6.36, "highest_NQR_line_MHz": 3.21}, "S2": {"Vzz_1e21_V_per_m2": 3.78, "asymmetry": 0.01, "Vzz_axis": "along its bonds to Ca and Sn", "isotope": "33S", "quadrupole_coupling_size_MHz": 6.34, "highest_NQR_line_MHz": 3.17}}}, "ground_state": {"method": "r²SCAN+rVV10", "program": "dft", "energy_above_hull_meV_per_atom": 55, "magnetic_order": "none"}, "notes_on_the_results": {"notes": ["By Löwdin's projections, S1's p orbital along the axis of Vzz holds 1.68 electrons, and the two across it 1.58 each on average; S2's p orbital along the axis of Vzz holds 1.56 electrons, and the two across it 1.66 each on average. These counts move charge from anions to cations, so they compare only between sites with like neighbours, and to about 0.03 electron. In our tests an imbalance of under 0.2 electron followed the gradient poorly.", "Where the asymmetry is near 1, Vzz's sign and axis say little."]}, "run_times": {"this_property": ["r²SCAN+rVV10 single point with electric field gradients (8 atoms, 224 k-points): 15 s on 4 vCPUs (AMD EPYC).", "r²SCAN+rVV10 single point (8 atoms, 224 k-points): 20 s on 4 vCPUs (AMD EPYC).", "Together these used 2.3 vCPU-minutes."]}}